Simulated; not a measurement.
{"formula": "MnNi7", "space_group": "Fm-3m", "property": "orbital make-up of the electronic states", "method": {"name": "r²SCAN, with Löwdin's projections of the states", "program": "our DFT code", "known_error": "In our tests on 61 crystals, our DFT code and VASP agreed within 0.05 eV on a centre and 1 point on a share nine times in ten, but another choice of orbitals often changes a share by 10 to 60% of itself, and typically moves a centre by 0.1 eV, or by 0.3 for an early metal's d and 0.7 for a metal's p."}, "notes": ["Our DFT code projects the states on free atoms' orbitals, made orthogonal by Löwdin's method, and our own script averages over energy, so counts and shares are approximate.", "A shell's centre is the mean energy of the middle 80% of its filled states, over all its element's atoms, and its marks are the means around their 10% and 90% points. Its count includes its share of the bonds, so a formally empty shell has one too.", "Energies are from the Fermi level, and states are counted down to −12 eV. A shell may have gaps between its marks, so its centre is a mean and needn't be a level. Weight in a distant band can pull a mark far out, and the centre too.", "Densities of states are of both spins, and are converged to about 5%, except beside narrow peaks and in dips. Those at the Fermi level are averaged over about 0.1 eV, so beside a steep edge they take in its tail.", "The rest of the states lies in shells that aren't named, such as most elements' outer s, or in no orbital, as between the atoms. Most metals' empty p shells aren't projected on, so their neighbours' counts and shares take in part of that weight.", "The remaining notes are on the crystal's structure and ground state.", "r²SCAN can give a metal moments that are too large, or that the real one lacks, and can choose the wrong order."], "values": {"filled_shells": {"Mn 3d": {"electrons_per_atom": 5.7, "centre_eV": -2.73, "lower_mark_eV": -4.9, "upper_mark_eV": -0.8}, "Ni 3d": {"electrons_per_atom": 8.8, "centre_eV": -2.29, "lower_mark_eV": -4.2, "upper_mark_eV": -0.8}}, "states_at_the_fermi_level_per_eV_per_atom": 0.92, "mean_states_per_eV_per_atom_in_ranges_from_the_fermi_level": {"−1.5 to 0 eV": 1.8, "−0.3 to 0 eV": 0.87, "0 to 0.3 eV": 0.96, "0 to 1.5 eV": 0.55}, "shares_at_the_fermi_level_percent": {"Ni 3d": 87, "Mn 3d": 3, "the rest": 10}, "states_at_the_fermi_level_per_eV_per_atom_of_its_element": {"Mn 3d": 0.22, "Ni 3d": 0.92}}, "structure": {"cell": {"a": 7.025}, "sites": [["Mn", "4a", 0, 0, 0], ["Ni", "4b", 0.5, 0.5, 0.5], ["Ni", "24d", 0, 0.25, 0.25]], "relaxed_in": "r²SCAN", "starting_structure": "a calculated one from the Alexandria database"}, "ground_state": {"method": "r²SCAN", "program": "our DFT code", "energy_above_hull_meV_per_atom": 17, "magnetic_order": "ferromagnetic"}, "notes_on_the_results": {"notes": ["Within 1.5 eV of the Fermi level the density of states, per eV and atom and averaged over about 0.1 eV, is highest (3.00) at −1.10 eV. Within 1.5 eV of the Fermi level it is lowest (0.21) at +1.20 eV."]}, "run_times": {"this_property": ["Our DFT code, r²SCAN single point with density of states (8 atoms, 9×9×9 k-mesh, 16×16×16 k-mesh for the density of states, spin-polarised): 14 s on 16 vCPUs (AMD EPYC)."]}}